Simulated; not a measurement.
{"series": "the reactions of one O vacancy (at O133, a vacancy of O) in a stack of amorphous HfO₂ on amorphous InGaZnO₄, by the reagent", "what_changes": "the reagent", "about": "These values are gathered from the members' own records, and the series may have further members that aren't given here. A pair of members is compared in the methods that have both. The methods disagree on it if two put it in opposite orders, each by more than any stated margin, and it's otherwise too close to tell if one is within that margin. Signs are counted likewise. A percentage is null where the mean size is within the margin. Agreement between methods doesn't show that they're right.", "quantities": [{"quantity": "the barrier from the start, in eV", "methods_and_checks": [{"for": ["H that leaves", "a proton that strips its H"], "about": "Plane-wave PAW DFT, with waves that fade out about a cutoff of 510 eV and end at 561, the one k-point (¼, ¼, ¼) and 0.01 eV of Gaussian smearing. A learned potential proposed each route, and r²SCAN and HSE06 each relaxed its ends and its elastic band, unless a member's note says otherwise. The other hybrids are single points on HSE06's path, and the other functionals on r²SCAN's. Each member has its own lowest route, so the partner atoms can differ, as well as what the series changes. A route has a start and an end. Each is this route's own local minimum, with the reactants or the products side by side, and their lowest form can lie well under it. Against 10 measured activation energies of H₂'s reaction with dangling bonds and of the H's loss, with zero-point terms, HSE06 was 0.35 eV off on average (16% of their size). That missed our marks, but beat predicting no change between like cases. The others' mean misses were: HISS 0.36 eV (17%), r²SCAN 0.39 eV (18%). At the Si and Ge of a channel, its barriers counted from H₂ in the gas were on average 0.33 eV too low (21%), and its energies to free an H atom 0.48 eV too high (18%). Some of the measured barriers count from H₂ dissolved in the oxide, which could move that first error by 0.1 eV (6%) either way. Those are all in Si, SiGe, SiC or SiO₂, and no other material's, passivant's or step's energy was checked."}, {"for": ["H₂"], "about": "Plane-wave PAW DFT, with waves that fade out about a cutoff of 510 eV and end at 561, the one k-point (¼, ¼, ¼) and 0.01 eV of Gaussian smearing. A learned potential proposed each route, and r²SCAN and HSE06 each relaxed its ends and its elastic band, unless a member's note says otherwise. The other hybrids are single points on HSE06's path, and the other functionals on r²SCAN's. Each member has its own lowest route, so the partner atoms can differ, as well as what the series changes. A route has a start and an end. Each is this route's own local minimum, with the reactants or the products side by side, and their lowest form can lie well under it. A site alone was relaxed once from the clean stack's structure, with no search for lower forms. Against 10 measured activation energies of H₂'s reaction with dangling bonds and of the H's loss, with zero-point terms, HSE06 was 0.35 eV off on average (16% of their size). That missed our marks, but beat predicting no change between like cases. The others' mean misses were: HISS 0.36 eV (17%), r²SCAN 0.39 eV (18%). At the Si and Ge of a channel, its barriers counted from H₂ in the gas were on average 0.33 eV too low (21%), and its energies to free an H atom 0.48 eV too high (18%). Some of the measured barriers count from H₂ dissolved in the oxide, which could move that first error by 0.1 eV (6%) either way. Those are all in Si, SiGe, SiC or SiO₂, and no other material's, passivant's or step's energy was checked."}], "members": [{"member": "H that leaves", "note": "The step is H in the O vacancy → the vacancy + H on a nearby anion, in a cell of charge +1. In r²SCAN another route's start, with the reactants placed otherwise, lies 0.11 eV under this one's, so the barrier from there is that much higher.", "HSE06": 1.17, "HISS": 1.34, "r²SCAN": 1.16}, {"member": "H₂", "note": "The step is the O vacancy + H₂ → 2 H on its cations. The two paths differ in whether Ga1–O93, In32–O70 and In38–H261 change, so some of the functionals' spread may come from that.", "HSE06": 0.89, "HISS": 0.99, "r²SCAN": 0.78, "r²SCAN+rVV10": 0.79, "RPBE": 0.89}, {"member": "a proton that strips its H", "note": "The step is H in the O vacancy + H on a nearby anion → the vacancy + H₂, in a cell of charge +2. In HSE06 and r²SCAN the program warned that an end may lie above its minimum, which would make the barrier from it too low. In HSE06 an atom over 5 Å away moves by over 0.4 Å between the ends, so the energies may include a change in the stack itself. In HSE06 and r²SCAN the top still has the end's bonds unstretched. They change between other images, where a top of their own wasn't climbed, and could be higher. In HSE06 the path dips at least 0.19 eV under its start on that side of the top, so the barrier from that dip is higher. In r²SCAN the path dips at least 0.07 eV under its start on that side of the top, so the barrier from that dip is higher. The two paths differ in whether In37–O220, O67–Hf145, Hf153–O184, In31–O61, Zn52–O220 and Zn43–O69 change, so some of the functionals' spread may come from that.", "HSE06": 1.22, "HISS": 1.11, "r²SCAN": 1.36}], "agreement": {"margin": 0.05, "all methods": {"on_each_member's_sign": {"agree": 3, "disagree": 0}, "on_each_pair's_order": {"agree": 2, "disagree": 1}}, "HISS against HSE06": {"on_each_member's_sign": {"agree": 3, "disagree": 0}, "on_each_pair's_order": {"agree": 2, "disagree": 0, "too_close_to_tell": 1}, "mean_difference": 0.0533, "mean_absolute_difference_as_percent_of_the_mean_size": 11.6, "mean_absolute_difference_in_changes_between_members_as_percent_of_their_mean_size": 84.8}, "r²SCAN against HSE06": {"on_each_member's_sign": {"agree": 3, "disagree": 0}, "on_each_pair's_order": {"agree": 2, "disagree": 0, "too_close_to_tell": 1}, "mean_difference": 0.00667, "mean_absolute_difference_as_percent_of_the_mean_size": 7.9, "mean_absolute_difference_in_changes_between_members_as_percent_of_their_mean_size": 75.8}}}, {"quantity": "the reverse barrier, in eV", "methods_and_checks": [{"for": ["H that leaves", "a proton that strips its H"], "about": "Plane-wave PAW DFT, with waves that fade out about a cutoff of 510 eV and end at 561, the one k-point (¼, ¼, ¼) and 0.01 eV of Gaussian smearing. A learned potential proposed each route, and r²SCAN and HSE06 each relaxed its ends and its elastic band, unless a member's note says otherwise. The other hybrids are single points on HSE06's path, and the other functionals on r²SCAN's. Each member has its own lowest route, so the partner atoms can differ, as well as what the series changes. A route has a start and an end. Each is this route's own local minimum, with the reactants or the products side by side, and their lowest form can lie well under it. Against 10 measured activation energies of H₂'s reaction with dangling bonds and of the H's loss, with zero-point terms, HSE06 was 0.35 eV off on average (16% of their size). That missed our marks, but beat predicting no change between like cases. The others' mean misses were: HISS 0.36 eV (17%), r²SCAN 0.39 eV (18%). At the Si and Ge of a channel, its barriers counted from H₂ in the gas were on average 0.33 eV too low (21%), and its energies to free an H atom 0.48 eV too high (18%). Some of the measured barriers count from H₂ dissolved in the oxide, which could move that first error by 0.1 eV (6%) either way. Those are all in Si, SiGe, SiC or SiO₂, and no other material's, passivant's or step's energy was checked."}, {"for": ["H₂"], "about": "Plane-wave PAW DFT, with waves that fade out about a cutoff of 510 eV and end at 561, the one k-point (¼, ¼, ¼) and 0.01 eV of Gaussian smearing. A learned potential proposed each route, and r²SCAN and HSE06 each relaxed its ends and its elastic band, unless a member's note says otherwise. The other hybrids are single points on HSE06's path, and the other functionals on r²SCAN's. Each member has its own lowest route, so the partner atoms can differ, as well as what the series changes. A route has a start and an end. Each is this route's own local minimum, with the reactants or the products side by side, and their lowest form can lie well under it. A site alone was relaxed once from the clean stack's structure, with no search for lower forms. Against 10 measured activation energies of H₂'s reaction with dangling bonds and of the H's loss, with zero-point terms, HSE06 was 0.35 eV off on average (16% of their size). That missed our marks, but beat predicting no change between like cases. The others' mean misses were: HISS 0.36 eV (17%), r²SCAN 0.39 eV (18%). At the Si and Ge of a channel, its barriers counted from H₂ in the gas were on average 0.33 eV too low (21%), and its energies to free an H atom 0.48 eV too high (18%). Some of the measured barriers count from H₂ dissolved in the oxide, which could move that first error by 0.1 eV (6%) either way. Those are all in Si, SiGe, SiC or SiO₂, and no other material's, passivant's or step's energy was checked."}], "members": [{"member": "H that leaves", "note": "The step is H in the O vacancy → the vacancy + H on a nearby anion, in a cell of charge +1. In r²SCAN another route's start, with the reactants placed otherwise, lies 0.11 eV under this one's, so the barrier from there is that much higher.", "HSE06": 1.63, "HISS": 1.63, "r²SCAN": 1.57}, {"member": "H₂", "note": "The step is the O vacancy + H₂ → 2 H on its cations. The two paths differ in whether Ga1–O93, In32–O70 and In38–H261 change, so some of the functionals' spread may come from that.", "HSE06": 1.14, "HISS": 1.29, "r²SCAN": 1.09, "r²SCAN+rVV10": 1.08, "RPBE": 0.94}, {"member": "a proton that strips its H", "note": "The step is H in the O vacancy + H on a nearby anion → the vacancy + H₂, in a cell of charge +2. In HSE06 and r²SCAN the program warned that an end may lie above its minimum, which would make the barrier from it too low. In HSE06 an atom over 5 Å away moves by over 0.4 Å between the ends, so the energies may include a change in the stack itself. In HSE06 and r²SCAN the top still has the end's bonds unstretched. They change between other images, where a top of their own wasn't climbed, and could be higher. In HSE06 the path dips at least 0.19 eV under its start on that side of the top, so the barrier from that dip is higher. In r²SCAN the path dips at least 0.07 eV under its start on that side of the top, so the barrier from that dip is higher. The two paths differ in whether In37–O220, O67–Hf145, Hf153–O184, In31–O61, Zn52–O220 and Zn43–O69 change, so some of the functionals' spread may come from that.", "HSE06": 0.82, "HISS": 0.87, "r²SCAN": 0.82}], "agreement": {"margin": 0.05, "all methods": {"on_each_member's_sign": {"agree": 3, "disagree": 0}, "on_each_pair's_order": {"agree": 3, "disagree": 0}}, "HISS against HSE06": {"on_each_member's_sign": {"agree": 3, "disagree": 0}, "on_each_pair's_order": {"agree": 3, "disagree": 0}, "mean_difference": 0.0667, "mean_absolute_difference_as_percent_of_the_mean_size": 5.6, "mean_absolute_difference_in_changes_between_members_as_percent_of_their_mean_size": 18.5}, "r²SCAN against HSE06": {"on_each_member's_sign": {"agree": 3, "disagree": 0}, "on_each_pair's_order": {"agree": 3, "disagree": 0}, "mean_difference": -0.0367, "mean_absolute_difference_as_percent_of_the_mean_size": 3.1, "mean_absolute_difference_in_changes_between_members_as_percent_of_their_mean_size": 7.4}}}, {"quantity": "the reaction energy, in eV", "methods_and_checks": [{"for": ["H that leaves", "a proton that strips its H"], "about": "Plane-wave PAW DFT, with waves that fade out about a cutoff of 510 eV and end at 561, the one k-point (¼, ¼, ¼) and 0.01 eV of Gaussian smearing. A learned potential proposed each route, and r²SCAN and HSE06 each relaxed its ends and its elastic band, unless a member's note says otherwise. The other hybrids are single points on HSE06's path, and the other functionals on r²SCAN's. Each member has its own lowest route, so the partner atoms can differ, as well as what the series changes. A route has a start and an end. Each is this route's own local minimum, with the reactants or the products side by side, and their lowest form can lie well under it. Against 10 measured activation energies of H₂'s reaction with dangling bonds and of the H's loss, with zero-point terms, HSE06 was 0.35 eV off on average (16% of their size). That missed our marks, but beat predicting no change between like cases. The others' mean misses were: HISS 0.36 eV (17%), r²SCAN 0.39 eV (18%). At the Si and Ge of a channel, its barriers counted from H₂ in the gas were on average 0.33 eV too low (21%), and its energies to free an H atom 0.48 eV too high (18%). Some of the measured barriers count from H₂ dissolved in the oxide, which could move that first error by 0.1 eV (6%) either way. Those are all in Si, SiGe, SiC or SiO₂, and no other material's, passivant's or step's energy was checked."}, {"for": ["H₂"], "about": "Plane-wave PAW DFT, with waves that fade out about a cutoff of 510 eV and end at 561, the one k-point (¼, ¼, ¼) and 0.01 eV of Gaussian smearing. A learned potential proposed each route, and r²SCAN and HSE06 each relaxed its ends and its elastic band, unless a member's note says otherwise. The other hybrids are single points on HSE06's path, and the other functionals on r²SCAN's. Each member has its own lowest route, so the partner atoms can differ, as well as what the series changes. A route has a start and an end. Each is this route's own local minimum, with the reactants or the products side by side, and their lowest form can lie well under it. A site alone was relaxed once from the clean stack's structure, with no search for lower forms. Against 10 measured activation energies of H₂'s reaction with dangling bonds and of the H's loss, with zero-point terms, HSE06 was 0.35 eV off on average (16% of their size). That missed our marks, but beat predicting no change between like cases. The others' mean misses were: HISS 0.36 eV (17%), r²SCAN 0.39 eV (18%). At the Si and Ge of a channel, its barriers counted from H₂ in the gas were on average 0.33 eV too low (21%), and its energies to free an H atom 0.48 eV too high (18%). Some of the measured barriers count from H₂ dissolved in the oxide, which could move that first error by 0.1 eV (6%) either way. Those are all in Si, SiGe, SiC or SiO₂, and no other material's, passivant's or step's energy was checked."}], "members": [{"member": "H that leaves", "note": "The step is H in the O vacancy → the vacancy + H on a nearby anion, in a cell of charge +1. In r²SCAN another route's start, with the reactants placed otherwise, lies 0.11 eV under this one's, so the barrier from there is that much higher.", "HSE06": -0.46, "HISS": -0.29, "r²SCAN": -0.4}, {"member": "H₂", "note": "The step is the O vacancy + H₂ → 2 H on its cations. The two paths differ in whether Ga1–O93, In32–O70 and In38–H261 change, so some of the functionals' spread may come from that.", "HSE06": -0.25, "HISS": -0.3, "r²SCAN": -0.31, "r²SCAN+rVV10": -0.29, "RPBE": -0.05}, {"member": "a proton that strips its H", "note": "The step is H in the O vacancy + H on a nearby anion → the vacancy + H₂, in a cell of charge +2. In HSE06 and r²SCAN the program warned that an end may lie above its minimum, which would make the barrier from it too low. In HSE06 an atom over 5 Å away moves by over 0.4 Å between the ends, so the energies may include a change in the stack itself. In HSE06 and r²SCAN the top still has the end's bonds unstretched. They change between other images, where a top of their own wasn't climbed, and could be higher. In HSE06 the path dips at least 0.19 eV under its start on that side of the top, so the barrier from that dip is higher. In r²SCAN the path dips at least 0.07 eV under its start on that side of the top, so the barrier from that dip is higher. The two paths differ in whether In37–O220, O67–Hf145, Hf153–O184, In31–O61, Zn52–O220 and Zn43–O69 change, so some of the functionals' spread may come from that.", "HSE06": 0.4, "HISS": 0.24, "r²SCAN": 0.54}], "agreement": {"margin": 0.05, "all methods": {"on_each_member's_sign": {"agree": 2, "disagree": 0, "too_close_to_tell": 1}, "on_each_pair's_order": {"agree": 2, "disagree": 0, "too_close_to_tell": 1}}, "HISS against HSE06": {"on_each_member's_sign": {"agree": 3, "disagree": 0}, "on_each_pair's_order": {"agree": 2, "disagree": 0, "too_close_to_tell": 1}, "mean_difference": -0.0133, "mean_absolute_difference_as_percent_of_the_mean_size": 34.2, "mean_absolute_difference_in_changes_between_members_as_percent_of_their_mean_size": 38.4}, "r²SCAN against HSE06": {"on_each_member's_sign": {"agree": 3, "disagree": 0}, "on_each_pair's_order": {"agree": 3, "disagree": 0}, "mean_difference": 0.0467, "mean_absolute_difference_as_percent_of_the_mean_size": 23.4, "mean_absolute_difference_in_changes_between_members_as_percent_of_their_mean_size": 23.3}}}]}